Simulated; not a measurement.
{"formula": "ZrRhGe2", "space_group": "Pbam", "property": "optical response and colour of a metal", "method": {"name": "r²SCAN", "program": "dft", "known_error": "In our tests on 21 metals, its reflectance near 633 nm missed the measured one by 4 percentage points in the median, but by 19 to 28 in copper, TiN and AuAl₂, and in an earlier test by 38 in VN."}, "notes": ["The spectrum is that of independent particles, without local fields or spin–orbit coupling. The free electrons' damping isn't calculated, but taken as 0.1 eV. The transitions between bands are smeared by 0.1 eV, and their lifetimes, which would smooth peaks and dips, are left out.", "A reflectance is a flat surface's at normal incidence, and the colour is that of its mirror reflection in daylight. They and ε are means over polarisations. The film is free-standing and has that mean ε, and the sunlight is AM1.5G. The sphere is far smaller than the wavelength, and a value for a range is a mean over photon energy.", "The lowest plasmon is taken as the first energy at which ε₁ rises through zero with an ε₂ under 2, or under 5 if that zero is sharp. The strongest peak of energy loss can lie far higher. Over 8 eV ε₁ often grazes zero, so the plasmon can be many eV wide, and another zero could have counted. Its energy hasn't been tested against measurement."], "values": {"unscreened_plasma_energy_of_free_electrons_eV": 2.05, "least_unscreened_plasma_energy_over_polarisations_eV": 1.66, "polarisation_of_plasmon_and_onset": "along c", "lowest_plasmon_eV": 18.64, "interband_onset_eV": null, "reflectance_percent": {"450 nm": 48, "550 nm": 48, "633 nm": 48, "650 nm": 48}, "permittivity_at_633_nm": {"ε1": 7.6, "ε2": 19}, "interband_ε2": {"0.5 eV": 67, "0.75 eV": 38, "1 eV": 34, "1.25 eV": 26, "1.5 eV": 18, "2 eV": 19, "3 eV": 15, "5 eV": 13}, "colour_CIELAB": {"L*": 75, "a*": 0, "b*": 0, "C*": 0}, "sunlight_absorbed_by_an_opaque_piece_percent": 47, "daylight_through_a_10_nm_film_percent": 24, "width_of_hyperbolic_range_eV": 0.0, "absorption_of_a_small_sphere_in_water_um2_per_um3": {"400 to 700 nm": 12, "700 to 1350 nm": 5.7}, "mean_interband_ε2_from_800_to_2500_nm": 34}, "structure": {"cell": {"a": 9.361, "b": 10.536, "c": 8.011}, "sites": [["Zr", "4g", 0.1632, 0.1818, 0], ["Zr", "8i", 0.1708, 0.4522, 0.2456], ["Rh", "4e", 0, 0, 0.2486], ["Rh", "8i", 0.0963, 0.7461, 0.2527], ["Ge", "4g", 0.0409, 0.6144, 0], ["Ge", "4g", 0.1319, 0.8984, 0], ["Ge", "4h", 0.0432, 0.6121, 0.5], ["Ge", "4h", 0.1348, 0.9041, 0.5], ["Ge", "8i", 0.1565, 0.1824, 0.3484]], "relaxed_in": "r²SCAN", "starting_structure": "a measured one from the Crystallography Open Database"}, "ground_state": {"method": "r²SCAN", "program": "dft", "energy_above_hull_meV_per_atom": 8, "magnetic_order": "none"}, "notes_on_the_results": {"notes": ["The free electrons' plasma energy is 2.05 eV (2.1 along a, 1.7 along b and 2.3 along c). The plasmon is given for light polarised along c, where the crystal conducts best. That polarisation's ε₁ first rises through zero at 1.54 eV, but with an ε₂ of 15 that is too damped to count as a plasmon. The lowest zero that is sharp, or has little loss, is the plasmon at 18.64 eV.", "For light polarised along c, the ε₂ of the transitions between bands is already over 1 at 0.3 eV, the lowest energy that is looked at, so no onset is given. A clear window, in which it stays under 1 just above the plasmon, is looked for only where the plasmon lies under 5 eV.", "At 633 nm, depending on the polarisation, it reflects 51% along a, 48% along b and 45% along c, a contrast of 6 points.", "The absorption of a small sphere of it in water has no strong, clear peak between 0.5 and 5 eV, but rises to 39 μm² per μm³ by 5 eV. The sphere's plasmon needs ε₁ near −3.5 and a small ε₂.", "From 0.62 eV to 1.54 eV, ε₁ is negative for one polarisation and positive for another, and that is the widest of several such stretches. But to count as hyperbolic it has to be larger in size than ε₂ in both, and no such range is 0.05 eV wide. Within that stretch it comes nearest at 0.82 eV, where ε is 8.0 + 38i along a, 4.9 + 34i along b and −8.7 + 40i along c."]}, "run_times": {"this_property": ["r²SCAN single point with independent-particle optics (48 atoms, 72 k-points, 36-point k-mesh for the optics, 698 bands, k·p interpolation between the k-points): 6.5 min on 16 vCPUs (Intel Xeon)."]}}